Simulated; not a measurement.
{"formula": "V4ReRu", "space_group": "P4/mmm", "property": "orbital make-up of the electronic states", "method": {"name": "r²SCAN, with Löwdin's projections of the states", "program": "our DFT code", "known_error": "In our tests on 61 crystals, our DFT code and VASP agreed within 0.05 eV on a centre and 1 point on a share nine times in ten, but another choice of orbitals often changes a share by 10 to 60% of itself, and typically moves a centre by 0.1 eV, or by 0.3 for an early metal's d and 0.7 for a metal's p."}, "notes": ["Our DFT code projects the states on free atoms' orbitals, made orthogonal by Löwdin's method, and our own script averages over energy, so counts and shares are approximate.", "A shell's centre is the mean energy of the middle 80% of its filled states, over all its element's atoms, and its marks are the means around their 10% and 90% points. Its count includes its share of the bonds, so a formally empty shell has one too.", "Energies are from the Fermi level, and states are counted down to −12 eV, or −17 for V 3d. A shell may have gaps between its marks, so its centre is a mean and needn't be a level. Weight in a distant band can pull a mark far out, and the centre too.", "Densities of states are of both spins, and are converged to about 5%, except beside narrow peaks and in dips. Those at the Fermi level are averaged over about 0.1 eV, so beside a steep edge they take in its tail.", "The rest of the states lies in shells that aren't named, such as most elements' outer s, or in no orbital, as between the atoms. Most metals' empty p shells aren't projected on, so their neighbours' counts and shares take in part of that weight.", "These states are calculated without spin–orbit coupling, which would split Re 5d."], "structure": {"cell": {"a": 2.982, "c": 9.026}, "sites": [["V", "2g", 0, 0, 0.3326], ["V", "2h", 0.5, 0.5, 0.1677], ["Re", "1a", 0, 0, 0], ["Ru", "1d", 0.5, 0.5, 0.5]], "relaxed_in": "r²SCAN", "starting_structure": "a calculated one from the Open Quantum Materials Database"}, "values": {"filled_shells": {"V 3d": {"electrons_per_atom": 3.9, "centre_eV": -2.12, "lower_mark_eV": -4.3, "upper_mark_eV": -0.7}, "Re 5d": {"electrons_per_atom": 6.0, "centre_eV": -3.04, "lower_mark_eV": -4.8, "upper_mark_eV": -1.2}, "Ru 4d": {"electrons_per_atom": 7.3, "centre_eV": -3.44, "lower_mark_eV": -4.9, "upper_mark_eV": -1.7}}, "states_at_the_fermi_level_per_eV_per_atom": 0.55, "mean_states_per_eV_per_atom_in_ranges_from_the_fermi_level": {"−1.5 to 0 eV": 0.96, "−0.3 to 0 eV": 0.43, "0 to 0.3 eV": 0.67, "0 to 1.5 eV": 1.13}, "shares_at_the_fermi_level_percent": {"V 3d": 73, "Ru 4d": 8, "Re 5d": 6, "the rest": 12}, "states_at_the_fermi_level_per_eV_per_atom_of_its_element": {"V 3d": 0.6, "Re 5d": 0.21, "Ru 4d": 0.28}}, "ground_state": {"method": "r²SCAN", "program": "our DFT code", "energy_above_hull_meV_per_atom": 0, "magnetic_order": "none"}, "notes_on_the_results": {"notes": ["Within 1.5 eV of the Fermi level the density of states, per eV and atom and averaged over about 0.1 eV, is highest (1.75) at −1.30 eV. It stays above half of that from −2.38 to −0.83 eV, which reaches beyond those 1.5 eV. Within 1.5 eV of the Fermi level it is lowest (0.42) at −0.20 eV."]}, "run_times": {"this_property": ["Our DFT code, r²SCAN single point with density of states (6 atoms, 576 k-points, 3,872-point k-mesh for the density of states): 44 s on 4 vCPUs (Intel Xeon)."]}}